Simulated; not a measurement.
{"formula": "Sn3Se2S", "space_group": "P-3m1", "property": "electric field gradients and quadrupole couplings", "method": {"name": "r²SCAN+rVV10", "program": "dft", "known_error": "These runs use's own PAW data, which differ from the ground state's."}, "notes": ["The gradients are for atoms at rest. Vzz is the tensor's principal value of largest size. A coupling is the size of eQVzz/h, for the isotope's tabulated quadrupole moment Q (Stone, IAEA, INDC(NDS)-0833, 2021). A site's number counts its element's sites in the structure's order.", "Spin–orbit coupling is left out, which can move the gradients at and beside Sn. In our tests it moved some heavy elements' by next to nothing, and Bi's in Bi₂Se₃ by over half.", "The remaining notes are on the crystal's structure and ground state.", "The ground state's two gaps alone don't show whether spin–orbit coupling has inverted the bands."], "caution": "Some of these results are doubtful; see the notes after them.", "structure": {"cell": {"a": 4.182, "c": 10.251}, "sites": [["Sn", "1a", 0, 0, 0], ["Sn", "2d", "1/3", "2/3", 0.3423], ["Se", "2d", "1/3", "2/3", 0.8286], ["S", "1b", 0, 0, 0.5]], "relaxed_in": "r²SCAN+rVV10", "starting_structure": "a calculated one from the Open Quantum Materials Database"}, "values": {"sites": {"Sn1": {"Vzz_1e21_V_per_m2": null}, "Sn2": {"Vzz_1e21_V_per_m2": null}, "Se": {"Vzz_1e21_V_per_m2": 1.65, "asymmetry": 0.0}, "S": {"Vzz_1e21_V_per_m2": -1.38, "asymmetry": 0.0, "Vzz_axis": "along c", "isotope": "33S", "quadrupole_coupling_size_MHz": 2.32, "highest_NQR_line_MHz": 1.16}}}, "ground_state": {"method": "r²SCAN+rVV10", "program": "dft", "energy_above_hull_meV_per_atom": 61, "magnetic_order": "none"}, "notes_on_the_results": {"notes": ["In 10²¹ V/m², Vzz comes out as −0.15 (asymmetry 0.00) at Sn1 and −0.01 (asymmetry 0.00) at Sn2. That isn't given as a value, since it changes much with the k-points.", "By Löwdin's projections in the DFT code, S's p orbital along the axis of Vzz holds 1.55 electrons, and the two across it 1.52 each on average. These counts move charge from anions to cations, so they compare only between sites with like neighbours, and to about 0.03 electron. In our tests an imbalance of under 0.2 electron followed the gradient poorly.", "At Se, a coarser mesh of k-points may change the gradient by up to a quarter, or by 0.04 × 10²¹ V/m² where it is small.", "The remaining notes are on the crystal's structure and ground state.", "The ground state's bands, in r²SCAN+rVV10, touch or overlap only slightly, and that functional can close a real gap."]}, "run_times": {"this_property": ["r²SCAN+rVV10 single point with electric field gradients (6 atoms, 3,087 k-points): 72 s on 4 vCPUs (Intel Xeon).", "r²SCAN+rVV10 single point with electric field gradients on a coarser k-mesh as a check (6 atoms, 1,125 k-points): 40 s on 4 vCPUs (Intel Xeon).", "r²SCAN+rVV10 single point (6 atoms, 243 k-points): 10 s on 4 vCPUs (AMD EPYC).", "Together these used 8.1 vCPU-minutes."]}}